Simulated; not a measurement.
{"material": "Mg(0001) on MgB₂(10−11) (aluminium diboride structure)", "family": "metal films on borides", "design": {"metal": "Mg(0001)", "substrate": "MgB2(10-11)"}, "interface": "Mg(0001) on MgB₂(10−11) (aluminium diboride structure)", "metal_structure": "hcp", "model": "A clean film on a clean face, at 0 K. It is strained to a common cell with at least six of its atoms to a layer, and never to a smaller one or a multiple of that, even where the two lattices match, so it usually meets the face at many different sites. The work of adhesion is the work to part them, or twice the metal's surface energy if that is less. The contact angle follows from it by the Young–Dupré equation.", "method": "r²SCAN+rVV10 with PAW at 450 eV, in the DFT code. The learned potential PET-MAD searched for the face's reconstruction and the film's placing, and DFT relaxed the lowest that it found, with the ceramic's lower half held and the film's outer layers rigid. There is no dipole correction. Each material's crystal and surface energy, and an insulator's band edges, were calculated once beforehand, and aren't among this design's timed runs.", "check_against_measurements": {"summary": "The work of adhesion was compared with published wetting, mostly read at second hand (Samsonov 1973, Passerone 2006 and 2007, and others). Nearly all is of liquid drops, whose works were divided by 0.78, the median ratio of the liquids' measured tensions to the calculated surface energies. On 18 pairs, changes were 1.21 J/m² off, against 1.36 for predicting none. All 18 were calculated to wet fully, though 13 were measured at over 90°, perhaps on oxidised faces. Each value is then twice the metal's surface energy, whatever the substrate. With one disputed pair, Cu on TiB₂, the method is no better than predicting no change. The height is unchecked. Those pairs are all on TiB₂, ZrB₂ and HfB₂, so the other borides are unchecked, as are films of Sb, Bi and compounds.", "properties": {"work of adhesion": {"bar": "missed, with an error in a change of 1.21 J/m² where at most 0.45 was allowed, and 55% of signs right where 80% were needed", "least_change_taken_as_resolved": "1.3 J/m²"}}}, "work_of_adhesion_J_per_m2": 1.33, "work_to_part_J_per_m2": 1.84, "work_to_part_before_sides_relax_J_per_m2": 2.35, "work_to_part_by_PET_MAD_J_per_m2": 1.73, "given_back_as_sides_relax_J_per_m2": {"film": 0.14, "ceramic": 0.36}, "contact_angle_degrees": 0, "metal_surface_energy_J_per_m2": 0.66, "ceramic_surface_energy_mean_of_both_faces_J_per_m2": 2.13, "first_layer_above_highest_ceramic_atom_angstrom": 1.93, "first_layer_to_nearest_ceramic_atom": {"Mg–B": {"least_angstrom": 2.37, "mean_angstrom": 2.55, "film_atoms": 9, "film_atoms_near_the_least": 8, "near_means_within_angstrom": 0.35}, "Mg–Mg": {"least_angstrom": 2.83, "mean_angstrom": 2.97, "film_atoms": 9, "film_atoms_near_the_least": 9, "near_means_within_angstrom": 0.35}}, "in_the_top_angstrom_of_a_cell_of_the_bare_face": "2 B and 1 Mg", "area_angstrom2": 80.9, "film_principal_strains": [0.0507, -0.0252], "angle_as_laid_between_film_shortest_in_plane_bond_and_face_shortest_repeat_degrees": 8.6, "k_mesh": [3, 3, 1], "crystals": ["MgB₂ is indexed in P6/mmm, with a = 3.067 Å, c = 3.504 Å, as DFT relaxed it. It started from the Crystallography Open Database's entry 1000026, which PET-MAD relaxed first."], "structure_relaxed_by_PET_MAD": {"cell_angstrom": [[-6.677, -5.793, 0.0], [7.293, -5.793, 0.0], [0.0, 0.0, 27.608]], "elements": ["B", "B", "B", "B", "B", "B", "Mg", "Mg", "Mg", "Mg", "Mg", "Mg", "B", "B", "B", "B", "B", "B", "B", "B", "B", "B", "B", "B", "Mg", "Mg", "Mg", "Mg", "Mg", "Mg", "B", "B", "B", "B", "B", "B", "B", "B", "B", "B", "B", "B", "Mg", "Mg", "Mg", "Mg", "Mg", "Mg", "B", "B", "B", "B", "B", "B", "B", "B", "B", "B", "B", "B", "Mg", "Mg", "Mg", "Mg", "Mg", "Mg", "B", "B", "B", "B", "B", "B", "Mg", "Mg", "Mg", "Mg", "Mg", "Mg", "Mg", "Mg", "Mg", "Mg", "Mg", "Mg", "Mg", "Mg", "Mg", "Mg", "Mg", "Mg", "Mg", "Mg", "Mg", "Mg", "Mg", "Mg", "Mg", "Mg", "Mg", "Mg", "Mg", "Mg", "Mg", "Mg", "Mg", "Mg", "Mg", "Mg"], "positions_angstrom": [[-1.103, -6.115, 5.5], [-0.092, -3.219, 5.5], [2.544, -9.011, 5.5], [-5.759, -6.115, 5.5], [3.554, -6.115, 5.5], [-2.113, -9.011, 5.5], [1.157, -6.903, 5.688], [2.168, -4.006, 5.688], [-2.489, -4.006, 5.688], [-3.5, -6.903, 5.688], [5.814, -6.903, 5.688], [0.147, -9.799, 5.688], [-1.196, -7.706, 5.85], [-0.186, -4.81, 5.85], [-4.842, -4.81, 5.85], [0.825, -1.913, 5.85], [3.461, -7.706, 5.85], [4.471, -4.81, 5.85], [-0.227, -8.044, 7.472], [0.784, -5.148, 7.472], [-3.873, -5.148, 7.472], [1.794, -2.251, 7.472], [4.43, -8.044, 7.472], [5.44, -5.148, 7.472], [-1.602, -5.939, 7.854], [-0.591, -3.043, 7.854], [2.045, -8.835, 7.854], [-6.258, -5.939, 7.854], [3.055, -5.939, 7.854], [-2.612, -8.835, 7.854], [0.703, -6.743, 8.158], [1.713, -3.846, 8.158], [-2.944, -3.846, 8.158], [-3.954, -6.743, 8.158], [5.359, -6.743, 8.158], [-0.308, -9.639, 8.158], [1.721, -7.094, 9.578], [2.728, -4.197, 9.596], [-1.928, -4.204, 9.607], [-2.942, -7.095, 9.614], [-0.905, -1.312, 9.581], [0.718, -9.996, 9.571], [-0.616, -7.904, 9.907], [0.394, -4.998, 9.93], [-4.271, -5.008, 9.945], [1.404, -2.105, 9.948], [4.034, -7.912, 9.912], [5.05, -5.018, 9.9], [-1.944, -5.821, 10.307], [-0.921, -2.936, 10.297], [1.703, -8.714, 10.264], [-6.582, -5.826, 10.28], [2.713, -5.817, 10.271], [-2.955, -8.717, 10.29], [-0.912, -6.199, 11.763], [0.089, -3.283, 11.779], [2.681, -9.051, 11.752], [-5.597, -6.157, 11.777], [3.731, -6.188, 11.744], [-1.92, -9.11, 11.746], [1.385, -6.93, 11.932], [2.43, -4.042, 11.99], [-2.265, -4.076, 12.003], [-3.246, -6.951, 12.042], [6.075, -7.01, 11.919], [0.382, -9.881, 11.909], [-0.961, -7.822, 12.333], [0.049, -4.887, 12.418], [-4.691, -4.837, 12.452], [1.029, -1.961, 12.453], [3.612, -7.782, 12.345], [4.691, -4.935, 12.334], [3.915, -10.684, 14.634], [3.114, -13.808, 14.656], [1.886, -8.615, 14.202], [1.058, -11.703, 14.19], [0.277, -14.798, 14.217], [-0.784, -6.423, 14.223], [-1.443, -9.426, 14.226], [-2.161, -12.556, 14.3], [-4.77, -11.082, 14.591], [3.446, -8.579, 16.934], [2.711, -11.865, 17.072], [0.941, -6.782, 16.984], [0.369, -9.888, 16.84], [-0.261, -13.068, 16.857], [5.877, -10.532, 16.924], [-2.084, -7.892, 16.909], [-2.692, -11.075, 16.934], [2.087, -15.096, 17.088], [3.937, -10.415, 19.546], [3.332, -13.633, 19.546], [1.506, -8.484, 19.546], [0.901, -11.702, 19.546], [0.296, -14.92, 19.546], [-0.925, -6.553, 19.546], [-1.53, -9.772, 19.546], [-2.135, -12.99, 19.546], [-4.566, -11.059, 19.546], [3.329, -8.699, 22.108], [2.723, -11.917, 22.108], [0.898, -6.768, 22.108], [0.293, -9.986, 22.108], [-0.313, -13.204, 22.108], [5.76, -10.63, 22.108], [-2.138, -8.055, 22.108], [-2.744, -11.273, 22.108], [2.118, -15.135, 22.108]]}, "structure_relaxed_by_DFT": {"cell_angstrom": [[-6.677, -5.793, 0.0], [7.293, -5.793, 0.0], [0.0, 0.0, 27.608]], "elements": ["B", "B", "B", "B", "B", "B", "Mg", "Mg", "Mg", "Mg", "Mg", "Mg", "B", "B", "B", "B", "B", "B", "B", "B", "B", "B", "B", "B", "Mg", "Mg", "Mg", "Mg", "Mg", "Mg", "B", "B", "B", "B", "B", "B", "B", "B", "B", "B", "B", "B", "Mg", "Mg", "Mg", "Mg", "Mg", "Mg", "B", "B", "B", "B", "B", "B", "B", "B", "B", "B", "B", "B", "Mg", "Mg", "Mg", "Mg", "Mg", "Mg", "B", "B", "B", "B", "B", "B", "Mg", "Mg", "Mg", "Mg", "Mg", "Mg", "Mg", "Mg", "Mg", "Mg", "Mg", "Mg", "Mg", "Mg", "Mg", "Mg", "Mg", "Mg", "Mg", "Mg", "Mg", "Mg", "Mg", "Mg", "Mg", "Mg", "Mg", "Mg", "Mg", "Mg", "Mg", "Mg", "Mg", "Mg", "Mg", "Mg"], "positions_angstrom": [[-1.103, -6.115, 5.5], [-0.092, -3.219, 5.5], [2.544, -9.011, 5.5], [-5.759, -6.115, 5.5], [3.554, -6.115, 5.5], [-2.113, -9.011, 5.5], [1.157, -6.903, 5.688], [2.168, -4.006, 5.688], [-2.489, -4.006, 5.688], [-3.5, -6.903, 5.688], [5.814, -6.903, 5.688], [0.147, -9.799, 5.688], [-1.196, -7.706, 5.85], [-0.186, -4.81, 5.85], [-4.842, -4.81, 5.85], [0.825, -1.913, 5.85], [3.461, -7.706, 5.85], [4.471, -4.81, 5.85], [-0.227, -8.044, 7.472], [0.784, -5.148, 7.472], [-3.873, -5.148, 7.472], [1.794, -2.251, 7.472], [4.43, -8.044, 7.472], [5.44, -5.148, 7.472], [-1.602, -5.939, 7.854], [-0.591, -3.043, 7.854], [2.045, -8.835, 7.854], [-6.258, -5.939, 7.854], [3.055, -5.939, 7.854], [-2.612, -8.835, 7.854], [0.703, -6.743, 8.158], [1.713, -3.846, 8.158], [-2.944, -3.846, 8.158], [-3.954, -6.743, 8.158], [5.359, -6.743, 8.158], [-0.308, -9.639, 8.158], [1.727, -7.097, 9.6], [2.736, -4.197, 9.618], [-1.922, -4.203, 9.626], [-2.933, -7.096, 9.631], [-0.899, -1.312, 9.601], [0.724, -9.998, 9.593], [-0.611, -7.904, 9.915], [0.397, -4.997, 9.941], [-4.265, -5.01, 9.957], [1.41, -2.106, 9.962], [4.039, -7.915, 9.922], [5.056, -5.018, 9.908], [-1.958, -5.813, 10.317], [-0.931, -2.927, 10.301], [1.699, -8.713, 10.273], [-6.588, -5.823, 10.282], [2.701, -5.812, 10.283], [-2.967, -8.71, 10.303], [-0.908, -6.192, 11.78], [0.098, -3.284, 11.801], [2.692, -9.057, 11.785], [-5.59, -6.162, 11.803], [3.738, -6.182, 11.768], [-1.909, -9.1, 11.765], [1.388, -6.935, 11.978], [2.425, -4.046, 12.05], [-2.274, -4.062, 12.049], [-3.256, -6.946, 12.09], [6.07, -7.0, 11.95], [0.381, -9.881, 11.942], [-0.951, -7.813, 12.327], [0.054, -4.889, 12.408], [-4.678, -4.847, 12.461], [1.04, -1.967, 12.457], [3.628, -7.78, 12.339], [4.703, -4.923, 12.317], [3.905, -10.692, 14.664], [3.113, -13.81, 14.695], [1.853, -8.606, 14.26], [1.064, -11.71, 14.226], [0.285, -14.807, 14.243], [-0.781, -6.421, 14.239], [-1.446, -9.435, 14.238], [-2.158, -12.572, 14.313], [-4.767, -11.082, 14.665], [3.418, -8.595, 16.967], [2.682, -11.879, 17.103], [0.92, -6.794, 17.034], [0.351, -9.901, 16.897], [-0.268, -13.085, 16.901], [5.868, -10.55, 16.959], [-2.097, -7.904, 16.942], [-2.705, -11.096, 16.97], [2.064, -15.109, 17.13], [3.919, -10.429, 19.576], [3.314, -13.647, 19.576], [1.488, -8.498, 19.576], [0.883, -11.716, 19.576], [0.278, -14.934, 19.576], [-0.943, -6.567, 19.576], [-1.548, -9.785, 19.576], [-2.153, -13.003, 19.576], [-4.584, -11.072, 19.576], [3.31, -8.712, 22.139], [2.705, -11.93, 22.139], [0.88, -6.781, 22.139], [0.274, -10.0, 22.139], [-0.331, -13.218, 22.139], [5.741, -10.643, 22.139], [-2.157, -8.069, 22.139], [-2.762, -11.287, 22.139], [2.1, -15.149, 22.139]]}, "work_of_adhesion_is_capped": "The calculated work to part is larger than the metal's own work of cohesion, so the work of adhesion is the latter. The work to part is the interface's, and a margin of under about 0.1 J/m² doesn't settle which would break first.", "run_times": ["search of a film's placings with PET-MAD (108 atoms): 74 s on 16 vCPUs (AMD EPYC).", "r²SCAN+rVV10 relaxation of a slab, 5 runs (36 to 108 atoms): 38 to 146 s each on 16 vCPUs (AMD EPYC, Intel Xeon)."]}